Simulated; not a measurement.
{"formula": "LaYPd4", "space_group": "F-43m", "property": "plasma frequency and Fermi velocity", "method": {"name": "r²SCAN", "program": "The DFT code and BoltzTraP2 26.3.1", "known_error": "In our tests on 28 metals, its plasma frequencies missed the measured ones by 13% in the median and were mostly too high, most of all in the magnets Fe and FeSn, at 1.7 and 2.6 times the measured."}, "notes": ["BoltzTraP2 interpolated the bands from 969 irreducible k-points. The sums over the Fermi surface are at 300 K, without spin–orbit coupling. The plasma frequency is Drude's, unscreened. All electrons are taken to have one mean free path λ, which isn't calculated. Correlations that make electrons heavier are left out."], "values": {"plasma_frequency_eV": 2.88, "rms_fermi_velocity_1e5_m_per_s": 4.79, "resistivity_times_mean_free_path_1e-16_ohm_m2": 30.4}, "structure": {"cell": {"a": 7.746}, "sites": [["La", "4a", 0, 0, 0], ["Y", "4c", 0.25, 0.25, 0.25], ["Pd", "16e", 0.6245, 0.6245, 0.6245]], "relaxed_in": "r²SCAN", "starting_structure": "a calculated one from the Alexandria database"}, "ground_state": {"method": "r²SCAN", "program": "dft", "energy_above_hull_meV_per_atom": 96, "magnetic_order": "none"}, "notes_on_the_results": {"notes": ["On their own k-mesh, these sums have 0.27 states per eV and atom at the Fermi level.", "The remaining notes are on the crystal's structure and ground state.", "Another structure of this formula, one from Alexandria in space group Cmcm, lies 64 meV per atom below the crystal."]}, "run_times": {"this_property": ["r²SCAN single point with band energies, 7 runs (6 atoms, 7×7×7 k-mesh): from 12 s (bands at 35 k-points) to 30 s (bands at 320 k-points) on 4 vCPUs (AMD EPYC), summing to 2.5 min.", "r²SCAN single point with band energies, 2 runs (6 atoms, 7×7×7 k-mesh): 12 s (bands at 413 k-points) and 23 s (bands at 969 k-points) on 16 vCPUs.", "BoltzTraP2, band interpolation and Boltzmann transport, 5 runs (6 atoms): from 4 s (6 bands, 35 irreducible k-points) to 18 s (7 bands, 969 irreducible k-points) on 4 vCPUs (Intel Xeon), summing to 42 s.", "Together these used 22 vCPU-minutes."]}}